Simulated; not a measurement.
{"formula": "Ba2InGe2", "space_group": "C2/m", "property": "orbital make-up of the electronic states", "method": {"name": "r²SCAN, with Löwdin's projections of the states", "program": "our DFT code", "known_error": "In our tests on 61 crystals, our DFT code and VASP agreed within 0.05 eV on a centre and 1 point on a share nine times in ten, but another choice of orbitals often changes a share by 10 to 60% of itself, and typically moves a centre by 0.1 eV, or by 0.3 for an early metal's d and 0.7 for a metal's p."}, "notes": ["Our DFT code projects the states on free atoms' orbitals, made orthogonal by Löwdin's method, and our own script averages over energy, so counts and shares are approximate.", "A shell's centre is the mean energy of the middle 80% of its filled states, over all its element's atoms, and its marks are the means around their 10% and 90% points. Its count includes its share of the bonds, so a formally empty shell has one too.", "Energies are from the Fermi level, and states are counted down to −17 eV. A shell may have gaps between its marks, so its centre is a mean and needn't be a level. Weight in a distant band can pull a mark far out, and the centre too.", "Densities of states are of both spins, and are converged to about 5%, except beside narrow peaks and in dips. Those at the Fermi level are averaged over about 0.1 eV, so beside a steep edge they take in its tail.", "The rest of the states lies in shells that aren't named, such as most elements' outer s, or in no orbital, as between the atoms. Most metals' empty p shells aren't projected on, so their neighbours' counts and shares take in part of that weight.", "The empty d shell of Ba is projected on for the shares, and not for the counts.", "The d shell of Ba is wide enough to take in part of the neighbours' states, so its weight at the Fermi level can be too high.", "These states are calculated without spin–orbit coupling, which would split Ba 5p and In 5p."], "structure": {"cell": {"a": 12.838, "b": 4.816, "c": 11.766, "beta": 117.47}, "sites": [["Ba", "4i", 0.1198, 0, 0.4282], ["Ba", "4i", 0.2705, 0, 0.8449], ["In", "4i", 0.4815, 0, 0.2042], ["Ge", "4i", 0.0557, 0, 0.9365], ["Ge", "4i", 0.4048, 0, 0.3899]], "relaxed_in": "r²SCAN", "starting_structure": "a calculated one from the Alexandria database"}, "values": {"filled_shells": {"Ba 5p": {"electrons_per_atom": 6.0, "centre_eV": -13.83, "lower_mark_eV": -14.2, "upper_mark_eV": -13.4}, "In 5s": {"electrons_per_atom": 1.3, "centre_eV": -5.44, "lower_mark_eV": -8.6, "upper_mark_eV": -2.5}, "In 5p": {"electrons_per_atom": 2.5, "centre_eV": -2.37, "lower_mark_eV": -9.4, "upper_mark_eV": -0.3}, "Ge 4s": {"electrons_per_atom": 1.5, "centre_eV": -8.06, "lower_mark_eV": -9.9, "upper_mark_eV": -4.5}, "Ge 4p": {"electrons_per_atom": 3.3, "centre_eV": -2.03, "lower_mark_eV": -6.3, "upper_mark_eV": -0.6}}, "states_at_the_fermi_level_per_eV_per_atom": 0.51, "mean_states_per_eV_per_atom_in_ranges_from_the_fermi_level": {"−1.5 to 0 eV": 0.58, "−0.3 to 0 eV": 0.54, "0 to 0.3 eV": 0.53, "0 to 1.5 eV": 0.42}, "shares_at_the_fermi_level_percent": {"Ba 5d": 41, "Ge 4p": 32, "In 5p": 16, "In 5s": 2, "Ge 4s": 2, "the rest": 7}, "states_at_the_fermi_level_per_eV_per_atom_of_its_element": {"Ba 5d": 0.53, "In 5s": 0.053, "In 5p": 0.4, "Ge 4s": 0.024, "Ge 4p": 0.41}}, "ground_state": {"method": "r²SCAN", "program": "our DFT code", "energy_above_hull_meV_per_atom": 74, "magnetic_order": "none"}, "notes_on_the_results": {"notes": ["Within 1.5 eV of the Fermi level the density of states, per eV and atom and averaged over about 0.1 eV, is highest (0.74) at −0.90 eV. It stays above half of that from −2.83 to +0.33 eV, which reaches beyond those 1.5 eV. Within 1.5 eV of the Fermi level it is lowest (0.15) at +0.55 eV."]}, "run_times": {"this_property": ["Our DFT code, r²SCAN single point with density of states, 2 runs (10 atoms, 8×8×8 k-mesh, 15×15×15 k-mesh for the density of states): 2.5 to 2.6 min each on 16 vCPUs (AMD EPYC).", "Of these, the runs added for the analysis of the shells (methods run: r²SCAN) used 41 vCPU-minutes.", "Of these, the runs added for the analysis of the Fermi level (methods run: r²SCAN) used 41 vCPU-minutes.", "A calculation may also rest on runs that weren't added for it."]}}